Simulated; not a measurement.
{"formula": "ZrAlSb2", "space_group": "Amm2", "property": "electric field gradients and quadrupole couplings", "method": {"name": "r²SCAN", "program": "dft", "known_error": "In our tests on 74 crystals, 83 quadrupole couplings of various elements lay typically 10% from the measured ones, and within 25% four times in five, though small ones can be far off."}, "notes": ["The gradients are for atoms at rest. Vzz is the tensor's principal value of largest size. A coupling is the size of eQVzz/h, for the isotope's tabulated quadrupole moment Q (Stone, IAEA, INDC(NDS)-0833, 2021). A site's number counts its element's sites in the structure's order.", "Spin–orbit coupling is left out, which can move the gradients at and beside Sb. In our tests it moved some heavy elements' by next to nothing, and Bi's in Bi₂Se₃ by over half."], "caution": "Some of these results are doubtful; see the notes after them.", "structure": {"cell": {"a": 4.135, "b": 3.952, "c": 11.255}, "sites": [["Zr", "2a", 0, 0, 0], ["Al", "2b", 0.5, 0, 0.1854], ["Sb", "2a", 0, 0, 0.7088], ["Sb", "2b", 0.5, 0, 0.4231]], "relaxed_in": "r²SCAN", "starting_structure": "a calculated one from the Alexandria database"}, "values": {"sites": {"Zr": {"Vzz_1e21_V_per_m2": 1.64, "asymmetry": 0.66, "isotope": "91Zr", "quadrupole_coupling_size_MHz": 6.98, "highest_NQR_line_MHz": 1.95}, "Al": {"Vzz_1e21_V_per_m2": 2.23, "asymmetry": 0.97, "isotope": "27Al", "quadrupole_coupling_size_MHz": 7.91, "highest_NQR_line_MHz": 2.1}, "Sb1": {"Vzz_1e21_V_per_m2": -12.9, "asymmetry": 0.29, "Vzz_axis": "along c", "isotope": "121Sb", "quadrupole_coupling_size_MHz": 169, "highest_NQR_line_MHz": 49.9}, "Sb2": {"Vzz_1e21_V_per_m2": -6.53, "asymmetry": 0.38, "Vzz_axis": "along a", "isotope": "121Sb", "quadrupole_coupling_size_MHz": 85.7, "highest_NQR_line_MHz": 25.0}}}, "ground_state": {"method": "r²SCAN", "program": "dft", "energy_above_hull_meV_per_atom": 62, "magnetic_order": "none"}, "notes_on_the_results": {"notes": ["By Löwdin's projections, Sb1's p orbital along the axis of Vzz holds 1.29 electrons, and the two across it 1.07 each on average; Sb2's p orbital along the axis of Vzz holds 1.26 electrons, and the two across it 1.15 each on average. These counts move charge from anions to cations, so they compare only between sites with like neighbours, and to about 0.03 electron. In our tests such counts followed large changes of a gradient, but not always those of about 10%.", "At Zr and Al, a coarser mesh of k-points may change the gradient by up to a quarter, or by 0.04 × 10²¹ V/m² where it is small.", "Where the asymmetry is near 1, Vzz's sign and axis say little."]}, "run_times": {"this_property": ["r²SCAN single point with electric field gradients, 2 runs (4 atoms): 14 s (4,200 k-points) and 32 s (11,172 k-points) on 16 vCPUs (AMD EPYC).", "r²SCAN single point (4 atoms, 2,304 k-points): 28 s on 4 vCPUs (AMD EPYC).", "Together these used 14 vCPU-minutes."]}}